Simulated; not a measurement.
{"formula": "La2ZnGa10", "space_group": "I4/mmm", "property": "relaxed structure and formation energy", "method": {"name": "r²SCAN", "program": "dft", "known_error": "On alloys and other crystals with few anions or none in our tests, it missed measured formation enthalpies by 0.05 eV per atom and volumes by 1.5% on average. Its competing phases and elements may have used any of our builds. Put on one zero, their energies agreed within 0.13 meV per atom in nine of ten, but about one magnetic run in fifty ended in another state."}, "notes": ["A learned potential took the relaxation's first steps, and DFT finished it. No distortion of lower symmetry was looked for, except any that an order of spins or orbitals brings, so the crystal may be unstable against one.", "The hull is built from a list of measured and predicted phases of these elements, in the same method. Most of those were relaxed by a learned potential and then loosely by DFT, which in a few left the potential's cell as it was.", "The states at the Fermi level are averaged over about 0.1 eV.", "A label such as Ga1 counts that element's sites, in the structure's order.", "The formation energy is relative to double hcp La, hcp Zn and α-Ga.", "Our list of phases has no other structure of this formula, so none was compared."], "values": {"formation_energy_eV_per_atom": -0.446, "energy_above_hull_meV_per_atom": 8, "cohesive_energy_eV_per_atom": 3.35, "band_gap_eV": 0.0, "states_at_fermi_level_per_eV_per_atom": 0.26, "unenhanced_sommerfeld_coefficient_mJ_per_K2_per_mol_of_atoms": 0.61, "density_g_per_cm3": 6.71, "volume_Å3_per_atom": 19.81, "magnetic_order": "none", "dimensions_of_bonding": 3, "is_polar": false, "nearest_neighbours_Å": {"Ga–Ga": 2.45, "Zn–Ga": 2.61, "La–Ga": 3.3}, "neighbours": {"La": "16 Ga at 3.30 to 3.46 Å", "Zn": "8 Ga at 2.61 Å [cube]", "Ga1": "8 Ga (4 at 2.60 and 4 at 3.20 Å) and 4 La at 3.44 Å", "Ga2": "5 Ga (1 at 2.45 and 4 at 2.60 Å) and 4 La at 3.46 Å", "Ga3": "5 Ga (1 at 2.45 and 4 at 2.59 Å) and 4 La at 3.40 Å", "Ga4": "7 Ga (3 at 2.59 and 4 at 3.20 Å), 2 Zn at 2.61 Å and 2 La at 3.30 Å"}, "shortest_distances_of_other_pairs_Å": {"La–Zn": 3.69}, "lowest_mixture_of_other_formulas": [{"formula": "LaGa6", "space_group": "C2/m", "share_of_atoms": 0.734, "formation_energy_eV_per_atom": -0.419, "structure_is_from": "our own calculations"}, {"formula": "LaZnGa3", "space_group": "I4mm", "share_of_atoms": 0.233, "formation_energy_eV_per_atom": -0.589, "structure_is_from": "Alexandria"}, {"formula": "LaZn13", "space_group": "Fm-3c", "share_of_atoms": 0.033, "formation_energy_eV_per_atom": -0.249, "structure_is_from": "the Materials Project"}], "energy_above_that_mixture_meV_per_atom": 8}, "structure": {"cell": {"a": 4.527, "c": 25.134}, "sites": [["La", "4e", 0, 0, 0.1469], ["Zn", "2a", 0, 0, 0], ["Ga", "4d", 0, 0.5, 0.25], ["Ga", "4e", 0, 0, 0.3011], ["Ga", "4e", 0, 0, 0.3986], ["Ga", "8g", 0, 0.5, 0.0515]], "relaxed_in": "r²SCAN", "before_relaxation": {"source": "a guess, made by putting other elements into another crystal's structure, and relaxing or resizing it with learned potentials", "space_group": "I4/mmm", "cell": {"a": 4.48, "c": 25.411}, "sites": [["La", "4e", 0, 0, 0.1471], ["Zn", "2a", 0, 0, 0], ["Ga", "4d", 0, 0.5, 0.25], ["Ga", "4e", 0, 0, 0.3021], ["Ga", "4e", 0, 0, 0.398], ["Ga", "8g", 0, 0.5, 0.0516]]}}, "notes_on_the_results": {"notes": ["The relaxed crystal is itself among the listed phases, one built by analogy with a form of La₂NiGa₁₀.", "No lower state came from starting with parallel or opposed spins."]}, "run_times": {"relaxation_and_ground_state": ["The learned potential PET-MAD, first guess at the structure, which DFT may not use (13 atoms): 16 s on 4 vCPUs (AMD EPYC).", "r²SCAN single point, 7 runs (13 atoms): from 11 s (128 k-points, light settings) to 30 s (128 k-points, spin-polarised, light settings) on 4 vCPUs (AMD EPYC), summing to 2.1 min.", "r²SCAN single point, 4 runs (26 atoms, spin-polarised, light settings): from 13 s (64 k-points) to 17 s (100 k-points) on 16 vCPUs (AMD EPYC), summing to 60 s.", "r²SCAN relaxation, 2 runs (13 atoms, 6 steps): 10 s (144 k-points) and 17 s (400 k-points) on 16 vCPUs (AMD EPYC).", "r²SCAN single point with band energies (13 atoms, 243 k-points, bands at 87 k-points): 11 s on 16 vCPUs (AMD EPYC).", "Together these used 36 vCPU-minutes."]}}